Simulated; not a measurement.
{"formula": "GaSe", "space_group": "P6_3mc", "property": "point defect", "of": {"defect": "N on Se's site", "site": ["Se", "2b", "1/3", "2/3", 0.6116]}, "method": {"name": "HSE06 supercell at one k-point, with the atoms held where r²SCAN+rVV10 left them after a search in PBEsol, and corrected for its size", "program": "VASP 6.6.1, with our DFT code for the band gap and the permittivities, and pydefect 0.10.1 for the correction"}, "notes": ["Only the nearest neighbours are listed, so longer bonds may be left out.", "The remaining notes are on the crystal's structure and ground state.", "The gap in r²SCAN+rVV10 is typically 20 to 30% too narrow, by our tests."], "caution": "Some of these results are doubtful; see the notes after them.", "structure": {"cell": {"a": 3.755, "c": 32.175}, "sites": [["Ga", "2a", 0, 0, 0], ["Ga", "2a", 0, 0, 0.0756], ["Ga", "2b", "1/3", "2/3", 0.2496], ["Ga", "2b", "1/3", "2/3", 0.3252], ["Se", "2a", 0, 0, 0.2137], ["Se", "2a", 0, 0, 0.3612], ["Se", "2b", "1/3", "2/3", 0.464], ["Se", "2b", "1/3", "2/3", 0.6116]], "relaxed_in": "r²SCAN+rVV10", "starting_structure": "a measured one from the Crystallography Open Database"}, "values": {"host_band_gap_eV": 1.86, "stable_charges": [0, -1], "transition_levels": [{"charges": "0/-1", "above_valence_band_eV": null, "below_conduction_band_eV": null}]}, "ground_state": {"method": "r²SCAN+rVV10", "program": "our DFT code", "energy_above_hull_meV_per_atom": 0, "magnetic_order": "none"}, "notes_on_the_results": {"notes": ["Charges from +1 to −1 were calculated, in a supercell of 144 atoms whose images lie 11.3 Å apart. There, at one mean-value k-point, away from Γ, VASP relaxed ten defect structures with PBEsol, and then, with r²SCAN+rVV10, the best at each charge that the defect held. A relaxation stops, often at its first step in the second functional, once it is predicted to gain under 4 meV more in the first or 8 meV in the second, and that gain is counted. One that runs out of steps may have up to 50 meV left. The size correction (after Kumagai and Oba) uses a static permittivity taken as 6.0 to 10.3 by axis. In our DFT code's perturbation theory with r²SCAN a polar vibration is too near zero in frequency to fix the permittivity, and that vibration is taken as real and very soft. Of three sites it is on the one that is lowest at a charge of −1, by 0.02 and 0.02 eV in PBEsol. Its other charges were started only there, and on another site its levels may differ. Of the four sites that Se has, only three were calculated.", "VASP then ran HSE06 on three of the defect's structures and on the perfect cell, with the atoms held. Those are the states that were stable in r²SCAN or might become so, and the hybrid hasn't tested any other charge. The valence-band top is the perfect cell's highest level, moved by r²SCAN's step from its k-point to the true top, and the gap of 1.9 eV is HSE06's by our DFT code.", "A carrier is widely spread in the hybrid. In so small a cell its exchange with itself and the size correction then make its level too deep, so that isn't settled. In our tests such acceptors came out 0.15 to 0.35 eV deeper than measured.", "A charge of +1 isn't counted, since its last carriers are probably the band's own, which only so small a cell holds near the defect.", "As the Fermi level rises through the gap, the defect's charge seems to go from +1 to 0, then −1. (+1/0) isn't settled, and came out 0.00 eV above the valence-band top and 1.86 eV below the conduction-band bottom. (0/−1) isn't settled, and came out 0.27 eV above the valence-band top and 1.59 eV below the conduction-band bottom.", "Counting from the valence-band top, the study from r²SCAN+rVV10's energies, in the same gap, has (0/−1) at 0.13 eV.", "At a charge of −1, it has 3 Ga at 1.92 Å, where Se had 3 Ga at 2.46 Å, and lies 0.5 Å off the site. At a charge of 0, with one unpaired electron and 37% of the atoms' spin on one N, it has 3 Ga at 1.93 Å, where Se had 3 Ga at 2.46 Å, and lies 0.6 Å off the site. At a charge of +1, it has 3 Ga at 1.92 Å, where Se had 3 Ga at 2.46 Å, and lies 0.6 Å off the site.", "At a charge of +1 a carrier has a wide orbital, which in so small a cell gains up to 0.04 eV too much by exchange with itself, so it may be bound that much less."], "on_the_method": {"known_error": "Only two deep acceptors' levels were checked, which were 0.06 and 0.13 eV deeper than measured."}}, "run_times": {"this_property": ["Our DFT code, r²SCAN single point, 2 runs (16 atoms): 11 s (36 k-points) and 18 s (200 k-points) on 4 vCPUs (AMD EPYC).", "Our DFT code, r²SCAN single point with band energies, 2 runs (16 atoms, 36 k-points): 21 s (bands at 42 k-points) and 29 s (bands at 3 k-points) on 4 vCPUs.", "Our DFT code, HSE06 single point with band energies (16 atoms, 49 k-points, bands at 3 k-points): 3.7 min on 16 vCPUs (Intel Xeon).", "Our DFT code, r²SCAN single point with band energies (16 atoms, 64 k-points, bands at 4 k-points): 18 s on 4 vCPUs (Intel Xeon 6975P-C).", "Our DFT code, r²SCAN DFPT Γ-point phonons, permittivity and Born charges with their ground state (16 atoms, 64 k-points, 288-point k-mesh for the density and further k-points of its own for the field's response): 3.0 min on 16 vCPUs (AMD EPYC).", "pydefect, finite-size charge corrections, 12 runs: 2 to 5 s each on 4 vCPUs (Intel Xeon), summing to 36 s.", "Its runs, timed or not, include those on the perfect crystal, and the semilocal search for the defect's structures."]}}